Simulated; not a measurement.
{"formula": "Pb2Zn3(PO4)2(TeO3)2", "space_group": "P2_1/c", "property": "orbital make-up of the electronic states", "method": {"name": "r²SCAN, with Löwdin's projections of the states", "program": "our DFT code", "known_error": "In our tests on 61 crystals, our DFT code and VASP agreed within 0.05 eV on a centre and 1 point on a share nine times in ten, but another choice of orbitals often changes a share by 10 to 60% of itself, and typically moves a centre by 0.1 eV, or by 0.3 for an early metal's d and 0.7 for a metal's p."}, "notes": ["Our DFT code projects the states on free atoms' orbitals, made orthogonal by Löwdin's method, and our own script averages over energy, so counts and shares are approximate.", "A shell's centre is the mean energy of the middle 80% of its filled states, over all its element's atoms, and its marks are the means around their 10% and 90% points. Its count includes its share of the bonds, so a formally empty shell has one too.", "What a shell has below the lowest energy that is counted, as in the 2s bands of N, O and F, is left out, so its count can be short.", "In our tests against measurement (in arXiv:1505.05245 and arXiv:2007.11150), r²SCAN put the d states of Zn and Cd 1.6 to 3.2 eV too high.", "Energies are from the valence-band top, and states are counted down to −12 eV, or −17 for Pb 6s, Zn 3d and Te 5s. A shell may have gaps between its marks, so its centre is a mean and needn't be a level. Weight in a distant band can pull a mark far out, and the centre too.", "The shares of the highest filled and the lowest empty state are means over any states that are degenerate with them. Those within 0.3 eV can differ, since a flatter band nearby can outweigh that state.", "The rest of the states lies in shells that aren't named, such as most elements' outer s, or in no orbital, as between the atoms. Most metals' empty p shells aren't projected on, so their neighbours' counts and shares take in part of that weight.", "These states are calculated without spin–orbit coupling, which would split Pb 6p and Te 5p.", "The remaining notes are on the crystal's structure and ground state.", "The gap in r²SCAN is typically 20 to 30% too narrow, by our tests.", "With spin–orbit coupling a gap in r²SCAN is usually too narrow, so it needn't be nearer the real one than the gap without."], "caution": "The crystal's structure or ground state is in some doubt; see the notes after the results.", "structure": {"cell": {"a": 5.272, "b": 7.886, "c": 15.246, "beta": 89.62}, "sites": [["Pb", "4e", 0.4996, 0.0545, 0.1969], ["Zn", "2a", 0, 0, 0], ["Zn", "4e", 0.0124, 0.1149, 0.6149], ["P", "4e", 0.0385, 0.2436, 0.8064], ["Te", "4e", 0.4892, 0.2219, 0.4872], ["O", "4e", 0.0911, 0.1037, 0.8741], ["O", "4e", 0.1539, 0.0869, 0.3379], ["O", "4e", 0.1906, 0.1985, 0.721], ["O", "4e", 0.2449, 0.7555, 0.7133], ["O", "4e", 0.2473, 0.736, 0.4311], ["O", "4e", 0.2913, 0.1122, 0.0491], ["O", "4e", 0.297, 0.0456, 0.5409]], "relaxed_in": "r²SCAN", "starting_structure": "a measured one from the Crystallography Open Database"}, "values": {"filled_shells": {"Pb 6s": {"electrons_per_atom": 1.9, "centre_eV": -5.17, "lower_mark_eV": -7.5, "upper_mark_eV": -0.6}, "Pb 6p": {"electrons_per_atom": 0.8, "centre_eV": -3.51, "lower_mark_eV": -6.3, "upper_mark_eV": -1.1}, "Zn 3d": {"electrons_per_atom": 9.9, "centre_eV": -4.36, "lower_mark_eV": -5.7, "upper_mark_eV": -2.3}, "P 3p": {"electrons_per_atom": 1.0, "centre_eV": -5.29, "lower_mark_eV": -6.6, "upper_mark_eV": -2.9}, "Te 5s": {"electrons_per_atom": 1.4, "centre_eV": -8.23, "lower_mark_eV": -10.3, "upper_mark_eV": -0.9}, "Te 5p": {"electrons_per_atom": 1.9, "centre_eV": -4.29, "lower_mark_eV": -6.2, "upper_mark_eV": -1.2}, "O 2p": {"electrons_per_atom": 5.1, "centre_eV": -3.01, "lower_mark_eV": -6.5, "upper_mark_eV": -0.8}}, "shares_within_0.3_eV_of_the_valence_band_top_percent": {"O 2p": 72, "Pb 6s": 12, "Te 5p": 5, "Te 5s": 4, "Zn 3d": 3, "Pb 6p": 1, "the rest": 3}, "shares_within_0.3_eV_of_the_conduction_band_bottom_percent": {"Te 5p": 32, "Pb 6p": 32, "O 2p": 12, "Te 5s": 1, "the rest": 23}, "shares_of_the_highest_filled_state_percent": {"O 2p": 76, "Pb 6s": 18, "Zn 3d": 2, "Te 5p": 1, "Te 5s": 1, "Pb 6p": 1, "the rest": 2}, "shares_of_the_lowest_empty_state_percent": {"Pb 6p": 35, "Te 5p": 30, "O 2p": 10, "P 3p": 1, "the rest": 24}}, "ground_state": {"method": "r²SCAN", "program": "our DFT code", "energy_above_hull_meV_per_atom": 0, "magnetic_order": "none"}, "notes_on_the_results": {"notes": ["The remaining notes are on the crystal's structure and ground state.", "The ground state's band edges weren't searched for again with spin–orbit coupling, so its gap with that may be too wide."]}, "run_times": {"this_property": ["Our DFT code, r²SCAN single point with density of states (46 atoms, 60 k-points, 308-point k-mesh for the density of states): 2.2 min on 16 vCPUs (AMD EPYC)."]}}